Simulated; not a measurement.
{"formula": "BaIF", "space_group": "P4/nmm", "property": "infrared spectrum", "method": {"name": "r²SCAN+rVV10, from the harmonic vibrations at Γ and the Born charges, with the response to a field in r²SCAN", "program": "dft", "known_error": "In our tests of r²SCAN on 200 measured infrared and Raman lines of 41 crystals, half of the frequencies were within 1.6% and nine in ten within 7%, soft ones worst, but no intensity was compared with a measurement."}, "notes": ["By symmetry, the optical modes are 2A1g + B1g + 3Eg, seen in Raman spectra alone; and 2A2u + 2Eu, seen in infrared spectra alone.", "Only a few kinds of bond are examined in naming a mode's motion, so it may also stretch others.", "The lines are at their harmonic, transverse frequencies. Stability away from Γ wasn't calculated. Intensities are areas, averaged over directions and for a mole of the formula as it's written. A relative one has the largest as 100, and is null where symmetry forbids the line. Brackets give the direction of the field that is absorbed. Only the main shares of the kinetic energy are given.", "The values leave out spin–orbit coupling.", "The remaining notes are on the crystal's structure and ground state.", "The gap of a halide in r²SCAN+rVV10 is typically 25 to 35% too narrow, by our tests.", "With spin–orbit coupling a gap in r²SCAN+rVV10 is usually too narrow, so it needn't be nearer the real one than the gap without."], "values": {"infrared_active_lines": 4, "strongest_line_cm-1": 195, "its_intensity_km_per_mol": 311, "total_intensity_km_per_mol": 581, "highest_polar_longitudinal_frequency_cm-1": 309, "lines": [{"frequency_cm-1": 69, "symmetry": "Eg", "relative_intensity": null, "raman_active": true, "kinetic_energy": "I 65%, Ba 35%"}, {"frequency_cm-1": 74, "symmetry": "A2u (∥ c)", "relative_intensity": 14, "raman_active": false, "kinetic_energy": "I 53%, Ba 47%"}, {"frequency_cm-1": 80, "symmetry": "A1g", "relative_intensity": null, "raman_active": true, "kinetic_energy": "I 85%"}, {"frequency_cm-1": 87, "symmetry": "Eu (⊥ c)", "relative_intensity": 18, "raman_active": false, "kinetic_energy": "I 55%, Ba 42%"}, {"frequency_cm-1": 104, "symmetry": "Eg", "relative_intensity": null, "raman_active": true, "kinetic_energy": "Ba 64%, I 35%"}, {"frequency_cm-1": 112, "symmetry": "A1g", "relative_intensity": null, "raman_active": true, "kinetic_energy": "Ba 85%"}, {"frequency_cm-1": 195, "symmetry": "Eu (⊥ c)", "relative_intensity": 100, "raman_active": false, "kinetic_energy": "F 90%", "motion": "stretches Ba–F"}, {"frequency_cm-1": 207, "symmetry": "B1g", "relative_intensity": null, "raman_active": true, "kinetic_energy": "F 100%", "motion": "stretches Ba–F"}, {"frequency_cm-1": 219, "symmetry": "Eg", "relative_intensity": null, "raman_active": true, "kinetic_energy": "F 98%", "motion": "stretches Ba–F"}, {"frequency_cm-1": 252, "symmetry": "A2u (∥ c)", "relative_intensity": 55, "raman_active": false, "kinetic_energy": "F 93%", "motion": "stretches Ba–F"}]}, "structure": {"origin_choice": 2, "cell": {"a": 4.656, "c": 7.885}, "sites": [["Ba", "2c", 0.25, 0.25, 0.1692], ["I", "2c", 0.25, 0.25, 0.6528], ["F", "2a", 0.75, 0.25, 0]], "relaxed_in": "r²SCAN+rVV10", "starting_structure": "a measured one from the Crystallography Open Database"}, "ground_state": {"method": "r²SCAN+rVV10", "program": "dft", "energy_above_hull_meV_per_atom": 0, "magnetic_order": "none"}, "notes_on_the_results": {"notes": ["The Born charges, as means over directions and each element's atoms, are 2.77 for Ba, −1.19 for I and −1.58 for F."]}, "run_times": {"this_property": ["r²SCAN+rVV10 finite-difference Γ-point phonons with their ground state (6 atoms, 75 k-points): 17 s on 16 vCPUs (Intel Xeon).", "r²SCAN DFPT permittivity and Born charges with their ground state (6 atoms, 75 k-points, further k-points of its own for the field's response): 19 s on 4 vCPUs (AMD EPYC).", "Together these used 5.8 vCPU-minutes."]}}